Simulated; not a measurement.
{"formula": "C18H20Br2N4O6", "space_group": "P-1", "property": "effective masses", "method": {"name": "r²SCAN+rVV10 without spin–orbit coupling or phonons, as the bare bands' conductivity masses, averaged over each edge's carriers at 300 K", "program": "The DFT code and BoltzTraP2 26.3.1"}, "notes": ["A carrier's mass is the harmonic mean over directions.", "The distance to the next band is the least at one k-point, among the states within 0.1 eV of the edge.", "A density-of-states mass gives the effective density of states at 300 K, and can lie under the conductivity mass where a band isn't parabolic.", "Values are capped at 50 mₑ. A heavier mass is only rough, and the interpolation's noise can make it far too light.", "Coordinates of k are in the reciprocal axes of the conventional cell.", "The remaining notes are on the crystal's structure and ground state.", "In a crystal of molecules, the gap in r²SCAN+rVV10 was typically 35 to 45% narrower than by G₀W₀ in our tests."], "caution": "Some of these results are doubtful; see the notes after them.", "structure": {"cell": {"a": 4.923, "b": 9.835, "c": 11.162, "alpha": 113.63, "beta": 91.54, "gamma": 92.56}, "sites": [["C", "2i", 0.0281, 0.1281, 0.1937], ["C", "2i", 0.0457, 0.3114, 0.0924], ["C", "2i", 0.0539, 0.569, 0.4923], ["C", "2i", 0.0725, 0.9866, 0.3153], ["C", "2i", 0.1613, 0.0996, 0.7454], ["C", "2i", 0.2087, 0.9554, 0.8722], ["C", "2i", 0.229, 0.4372, 0.0917], ["C", "2i", 0.3011, 0.6426, 0.5795], ["C", "2i", 0.3037, 0.0713, 0.8412], ["H", "2i", 0.0998, 0.3488, 0.4868], ["H", "2i", 0.1073, 0.5445, 0.3916], ["H", "2i", 0.1439, 0.5426, 0.1516], ["H", "2i", 0.1898, 0.9668, 0.39], ["H", "2i", 0.2329, 0.4315, -0.0077], ["H", "2i", 0.3197, 0.2954, 0.2275], ["H", "2i", 0.3122, 0.927, 0.9446], ["H", "2i", 0.4355, 0.436, 0.1285], ["H", "2i", 0.4858, 0.1388, 0.891], ["H", "2i", 0.4415, 0.1875, 0.3707], ["O", "2i", 0.1712, 0.7286, 0.9713], ["O", "2i", 0.3902, 0.7648, 0.5681], ["O", "2i", 0.4078, 0.5946, 0.6541], ["N", "2i", 0.1446, 0.2462, 0.1719], ["N", "2i", 0.1648, 0.0977, 0.2849], ["Br", "2i", 0.2865, 0.2526, 0.6953]], "relaxed_in": "r²SCAN+rVV10", "starting_structure": "a measured one from the Crystallography Open Database"}, "values": {"electron_mass_mₑ": 6.6, "electron_masses_by_direction_mₑ": {"at 8° from c": 3.2, "at 9° from a": 8.6, "at 5° from the normal to the ac plane": 31}, "electron_density_of_states_mass_mₑ": 5.8, "effective_density_of_conduction_states_at_300_K_per_cm3": 3.5e+20, "conduction_bottom_at": "zone-boundary point k = (0.5, −0.5, 0)", "distance_to_the_next_conduction_band_eV": 0.24, "hole_mass_mₑ": 12, "hole_masses_by_direction_mₑ": {"at 8° from b": 6.4, "at 6° from a": 12, "at 3° from the normal to the ab plane": "over 50"}, "hole_density_of_states_mass_mₑ": 9.3, "effective_density_of_valence_states_at_300_K_per_cm3": 7.1e+20, "valence_top_at": "zone-boundary point k = (0.5, 0, 0)", "distance_to_the_next_valence_band_eV": 0.0}, "ground_state": {"method": "r²SCAN+rVV10", "program": "dft", "energy_above_hull_meV_per_atom": 223, "magnetic_order": "none"}, "notes_on_the_results": {"notes": ["Holes, whose edge lies at the zone-boundary point k = (0.5, 0, 0): 6.39 mₑ at 8° from b, 11.6 at 6° from a and 110 at 3° from the normal to the ab plane, with a harmonic mean of 11.9. Their density-of-states mass, with all bands and valleys, is 9.31 mₑ. At the edge's own wavevector, the next band lies 0.05 eV lower. Among the states within 0.1 eV of the edge, that vertical distance falls to zero.", "HSE06 puts the valence top at zone-boundary point k = (0.5, 0, −0.5), so the holes' masses may differ from these.", "The remaining notes are on the crystal's structure and ground state.", "Its volume ends 6% smaller than in the measured structure from which it began. The calculation leaves out thermal and zero-point expansion."], "on_the_method": {"known_error": "We have no test on crystals of molecules or on bands as narrow as its electrons' and holes', whose masses depend strongly on the functional, and whose real carriers often hop as small polarons."}}, "run_times": {"this_property": ["r²SCAN+rVV10 single point with band energies, 4 runs (50 atoms, 20 k-points): from 10 s (bands at 58 k-points) to 39 s (bands at 298 k-points) on 16 vCPUs, summing to 93 s.", "BoltzTraP2, band interpolation and Boltzmann transport (50 atoms, 6 bands, 320 irreducible k-points): 3 s on 4 vCPUs (Intel Xeon).", "Together these used 25 vCPU-minutes."]}}